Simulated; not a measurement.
{"formula": "SrS3", "space_group": "P-42_1m", "property": "band gap's change with temperature", "method": {"name": "the non-adiabatic theory of Allen, Heine and Cardona, with r²SCAN's electrons and harmonic phonons from displaced atoms in a supercell, and a learned potential's thermal expansion", "program": "VASP 6.6.1, with our DFT code for the Born charges, the electronic permittivity and the expansion's effect on the gap; UPET 0.3.1 for the learned potentials; phonopy 4.13.0 to test the phonons; and our own scripts for the force constants, the longest polar waves, Fröhlich's estimate and the expansion", "known_error": "In our tests on tetrahedral group IV, III–V and II–VI semiconductors, 12 slopes near 300 K were typically 12% off measurement, mostly too gentle, and 15 zero-point shifts 40% off (most against the values in Miglio et al., arXiv:2011.12765), mostly too large in size, but other crystals may err far more: in LiH the method missed nearly all of the gap's measured fall from 0 to 300 K."}, "notes": ["Each shift, and each change of the cell, is from the static crystal, whose atoms are at rest. A band edge's shift is positive upward in energy. The edges' wave vectors are the ground state's, and a real or warm crystal may order its valleys otherwise. Excitons, spin–orbit coupling and the phonons' anharmonicity are left out.", "The thermal expansion is by the quasi-harmonic approximation to first order, in the learned potential PET-OMAD, on a structure that the potential relaxed and DFT didn't. Its strains are put on the cell that is given, and DFT gives their effect on the gap.", "Such potentials' expansions are typically 10 to 20% off measurement, and sometimes far more, and they often err on which axis expands more.", "The phonons were calculated in one supercell, of 64 atoms and with one wave vector for its electrons, and interpolated to a mesh of 12×12×18, with a correction for longer polar waves.", "A broadening of the levels by 20 meV leaves the polar phonons' part of the slope unsure by about 20%, and usually too steep.", "The interpolation has the atoms' dipoles but not their quadrupoles, which overstates the piezoelectric coupling to sound, and can steepen the gap's fall by a few hundredths of a meV/K.", "Fröhlich's binding, αħω, is what the field of the polar phonons alone would give a carrier at its band edge, and is only for comparison. Its mass is the square of the mean of √m over directions and over the edge's bands, a polar phonon's energy from the edge.", "A band edge's k is in the reciprocal vectors of the cell that is given.", "The gap at 300 K is the ground state's gap plus the shift, so it has that gap's error.", "The remaining notes are on the crystal's structure and ground state.", "The gap in r²SCAN is typically 20 to 30% too narrow, by our tests."], "caution": "Some of these results are doubtful; see the notes after them.", "structure": {"cell": {"a": 6.752, "c": 3.961}, "sites": [["Sr", "2a", 0, 0, 0], ["S", "2c", 0, 0.5, 0.1936], ["S", "4e", 0.1846, 0.6846, 0.4734]], "relaxed_in": "r²SCAN", "starting_structure": "a calculated one from the Materials Cloud three-dimensional crystals database, as copied in the data set Massive Atomic Diversity"}, "values": {"slope_at_300_K_meV_per_K": -0.85, "zero_point_shift_meV": -203, "shift_at_300_K_meV": -374, "change_from_0_to_300_K_meV": -171, "band_gap_at_300_K_in_r²SCAN_eV": 1.5, "by_vibrations_at_a_fixed_lattice": {"slope_at_300_K_meV_per_K": -0.85, "zero_point_shift_meV": -202, "shift_at_300_K_meV": -373}, "by_thermal_expansion": {"slope_at_300_K_meV_per_K": 0.0, "zero_point_shift_meV": -1, "shift_at_300_K_meV": -1}, "valence_edge_at_a_fixed_lattice": {"at": "a point near k = (0.07, 0.07, 0)", "slope_at_300_K_meV_per_K": 0.39, "zero_point_shift_meV": 97, "shift_at_300_K_meV": 176}, "conduction_edge_at_a_fixed_lattice": {"at": "Γ", "slope_at_300_K_meV_per_K": -0.47, "zero_point_shift_meV": -105, "shift_at_300_K_meV": -198}, "frohlich_coupling": {"hole": 4.5, "electron": 2.3}, "frohlich_binding_meV": {"hole": 102, "electron": 52}, "frohlich_mass_m_e": {"hole": 3.3, "electron": 0.85}, "mean_electronic_permittivity": 5.7, "mean_static_permittivity": 13.3, "mean_polar_phonon_meV": 23, "mean_phonon_meV": 24, "rms_displacement_along_one_axis_pm": {"S": {"0 K": 5.6, "300 K": 10.8}, "Sr": {"0 K": 4.9, "300 K": 12.0}}, "volume_change_in_a_learned_potential_percent": {"0 K": 0.73, "300 K": 2.28}, "axes_change_at_300_K_in_a_learned_potential_percent": {"a": 0.73, "c": 0.8}}, "ground_state": {"method": "r²SCAN", "program": "our DFT code", "energy_above_hull_meV_per_atom": 40, "band_gap_eV": 1.87, "magnetic_order": "none"}, "notes_on_the_results": {"notes": ["A second learned potential, PET-MAD, gives its own expansion, likewise of a structure that it relaxed, which moves the gap by +1 meV at 0 K and +10 meV at 300 K, with a slope of +0.034 meV/K.", "Halving that mesh moves the shifts at 0 and 300 K by 20 and 4 meV, and the slope by 0.11 meV/K.", "The valence edge's shift was taken 0.09 Å⁻¹ from it, at the nearest point that the sums' meshes hold, which makes it less sure.", "In VASP's runs for the vibrations, the gap between the wave vectors of the ground state's edges is 1.91 eV before any shift.", "The remaining notes are on the crystal's structure and ground state.", "Another structure of this formula, one from the Materials Project in space group Aea2, lies 7 meV per atom below the crystal."]}, "run_times": {"this_property": ["Our DFT code, r²SCAN single point, 8 runs (8 atoms): from 6 s (80 k-points) to 11 s (216 k-points) on 4 vCPUs (AMD EPYC), summing to 81 s.", "Our DFT code, r²SCAN DFPT permittivity and Born charges with their ground state (8 atoms, 80 k-points, further k-points of its own for the field's response): 26 s on 4 vCPUs (AMD EPYC).", "The learned potential PET-OMAD, relaxation, and quasi-harmonic phonons in supercells (8-atom unit cell): 1.8 min on 4 vCPUs (AMD EPYC).", "Our DFT code, r²SCAN single point with band energies, 7 runs (8 atoms, 48 k-points): from 8 s (bands at 37 k-points) to 11 s (bands at 38 k-points) on 4 vCPUs (AMD EPYC), summing to 68 s.", "The learned potential PET-MAD, relaxation, and quasi-harmonic phonons in supercells (8-atom unit cell): 3.1 min on 4 vCPUs (AMD EPYC).", "Our DFT code, r²SCAN single point with band energies (8 atoms, 48 k-points, bands at 1 k-point): 6 s on 4 vCPUs (AMD EPYC)."]}}